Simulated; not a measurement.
{"formula": "CuCrZrS4", "space_group": "Imma", "property": "relaxed structure and formation energy", "method": {"name": "r²SCAN", "program": "dft", "known_error": "On compounds other than oxides and halides in our tests, it missed measured formation enthalpies by 0.06 eV per atom and volumes by 1.6% on average. Its competing phases and elements may have used one too. Put on one zero, their energies agreed within 0.13 meV per atom in nine of ten, but about one magnetic run in fifty ended in another state."}, "notes": ["A learned potential took the relaxation's first steps, and DFT finished it. No distortion of lower symmetry was looked for, except any that an order of spins or orbitals brings, so the crystal may be unstable against one.", "The hull is built from a list of measured and predicted phases of these elements, in the same method. Most of those were relaxed by a learned potential and then loosely by DFT, which in a few left the potential's cell as it was.", "In our tests the cohesive energies of 22 transition metals missed by 0.4 eV per atom on average, and a compound carries its elements' errors in proportion.", "A label such as S1 counts that element's sites, in the structure's order.", "The formation energy is relative to fcc Cu, antiferromagnetic bcc Cr, ω-Zr (lower in r²SCAN than its usual form) and orthorhombic S₈.", "The relaxed crystal is itself among the listed phases, one from the Materials Project.", "Its gap is called direct or indirect in the zone of the magnetic cell, which is twice as large as the crystal's primitive cell and folds its bands.", "r²SCAN can choose the wrong magnetic order, or give one to a crystal that really has none."], "caution": "Some of these results are doubtful; see the notes after them.", "structure": {"cell": {"a": 7.245, "b": 7.204, "c": 10.112}, "sites": [["Cu", "4e", 0, 0.25, 0.6203], ["Cr", "4a", 0, 0, 0], ["Zr", "4c", 0.25, 0.25, 0.25], ["S", "8h", 0, -0.0006, 0.7581], ["S", "8i", 0.2291, 0.25, 0.9977]], "relaxed_in": "r²SCAN", "before_relaxation": {"source": "a calculated one from the Materials Project", "space_group": "Imma", "cell": {"a": 7.215, "b": 7.253, "c": 10.183}, "sites": [["Cu", "4e", 0, 0.25, 0.6223], ["Cr", "4a", 0, 0, 0], ["Zr", "4c", 0.25, 0.25, 0.25], ["S", "8h", 0, 0.0003, 0.7606], ["S", "8i", 0.2292, 0.25, 0.9978]]}}, "values": {"formation_energy_eV_per_atom": -1.243, "energy_above_hull_meV_per_atom": 0, "cohesive_energy_eV_per_atom": 4.8, "band_gap_eV": 0.31, "gap_is_direct": true, "least_direct_gap_eV": 0.31, "density_g_per_cm3": 4.22, "volume_Å3_per_atom": 18.85, "magnetic_order": "antiferromagnetic", "kind_of_order_is_decided_in_this_method": true, "net_moment_μB_per_formula_unit": 0.0, "dimensions_of_bonding": 3, "is_polar": false, "nearest_neighbours_Å": {"Cu–S": 2.28, "Cr–S": 2.45, "Zr–S": 2.55}, "neighbours": {"Cu": "4 S (2 at 2.28 and 2 at 2.30 Å) [CuS₄ tetrahedron, angles 105 to 117°]", "Cr": "6 S at 2.45 Å [CrS₆ octahedron, angles 85 to 95°]", "Zr": "6 S (4 at 2.55 and 2 at 2.56 Å) [ZrS₆ octahedron, angles 86 to 94°]", "S1": "1 Cu at 2.28 Å, 1 Cr at 2.45 Å and 2 Zr at 2.55 Å", "S2": "1 Cu at 2.30 Å, 2 Cr at 2.45 Å and 1 Zr at 2.56 Å"}, "shortest_distances_of_other_pairs_Å": {"Cr–Zr": 3.59, "Cr–Cr": 3.6, "Zr–Zr": 3.62}, "lowest_mixture_of_other_formulas": [{"formula": "CuCr2S4", "space_group": "Fd-3m", "share_of_atoms": 0.5, "formation_energy_eV_per_atom": -0.89, "structure_is_from": "the Materials Project"}, {"formula": "CuZr2S4", "space_group": "Fd-3m", "share_of_atoms": 0.5, "formation_energy_eV_per_atom": -1.546, "structure_is_from": "the Materials Project"}], "energy_above_that_mixture_meV_per_atom": -25}, "notes_on_the_results": {"notes": ["Through its 4 S, Cu shares corners with 6 Cr and 6 Zr. Through its 6 S, Cr shares edges with 2 Cr and 4 Zr, and corners with 6 Cu. Through its 6 S, Zr shares edges with 4 Cr and 2 Zr, and corners with 6 Cu.", "Learned potentials relaxed some other structures of this formula and put them higher, and DFT didn't calculate them. The nearest is in space group P2, and is estimated to lie about 70 meV per atom higher.", "Without a U, the gap in r²SCAN of a compound with moments on an open d shell can be several times too narrow."]}, "run_times": {"relaxation_and_ground_state": ["The learned potential PET-OMat, first guess at the structure, which DFT may not use (14 atoms): 7 s on 4 vCPUs (Intel Xeon).", "r²SCAN single point, 5 runs: from 11 s (14 atoms, 48 k-points, spin-polarised) to 2.2 min (28 atoms, 192 k-points, spin-polarised) on 4 vCPUs, summing to 4.0 min.", "r²SCAN single point, 10 runs (spin-polarised, light settings): from 10 s (14 atoms, 192 k-points) to 45 s (28 atoms, 96 k-points) on 16 vCPUs (AMD EPYC), summing to 4.1 min.", "r²SCAN relaxation (14 atoms, 144 k-points, spin-polarised, 6 steps): 22 s on 16 vCPUs (Intel Xeon).", "r²SCAN single point with band energies (28 atoms, 192 k-points, bands at 70 k-points, spin-polarised): 5 s on one H100 GPU.", "r²SCAN single point with band energies (28 atoms, 192 k-points, bands at 10 k-points, spin-polarised): 2.0 min on 4 vCPUs (AMD EPYC 9R45).", "Together these used 96 vCPU-minutes and 5 s of an H100."]}}